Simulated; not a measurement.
{"material": "amorphous Si₆₂B₃₈ oxide", "family": "silicate glasses and oxynitrides", "design": {"base": "Si", "second": "B", "second_percent": 38, "third": null, "third_percent": 0, "fourth": null, "fourth_percent": 0, "nitrogen": 0}, "nominal_atomic_percent": {"B": 13.52, "O": 64.41, "Si": 22.06}, "method": "One cell of this glass, which learned potentials quenched from the melt and DFT then relaxed. One cell's values scatter about the glass's. Springs kept the hot anions from pairing. So fast a quench leaves more disorder than a real glass has, and the composition may really crystallise or unmix. VASP then calculated the cells in r²SCAN+rVV10 at one k-point, without spin. A cell counts as relaxed if no force is over 0.15 eV/Å. A learned potential proposes how the ions follow a strain or a field, and directions in which it slides are pinned. That can leave one cell's modulus a fifth too high. The moduli are Voigt's averages, an upper bound. Neighbours are counted within 1.32 times the cation's usual distance to its three nearest anions, and their means are over the cations. The mean bond length averages each kind of bond's median. The formation energy is from the elements' crystals and molecules, whose runs had their own cutoff and k-meshes, with no correction. The electrons' responses are plain r²SCAN's. The spectrum is of independent electrons on a finer mesh, with the empty bands raised by HSE06's shift. Tauc's line is fitted where α is 30,000 to 200,000 per cm, and no gap is given where it ends well below the cells' lowest transitions. The index is at 633 nm, from ε∞ in a finite field, with that spectrum's dispersion.", "check_against_measurements": {"summary": "Against measurements on dense films and bulk glasses of oxides and oxynitrides, this method's mean error, and its root-mean-square error in a change, were: density 1% low and 5% (45 cases); Young's modulus 18% low and 21% (29 cases); index 1% high and 3% (34 cases); dielectric constant κ 3% low and 37% (76 cases); Tauc gap 13% low and 23% (31 cases, and 1 with no value). Over amorphous materials of all sorts, they were 1% high and 2% for 50 bond lengths, and 1% high and 13% for 53 coordination numbers. No formation energy or thermal conductivity was compared.", "properties": {"density": {"bar": "met", "least_change_taken_as_resolved": "12%"}, "Young's modulus": {"bar": "missed, with an error in a change of 21% (23% among films), against a bar of 11% and 64% for predicting no change", "least_change_taken_as_resolved": "26%"}, "refractive index": {"bar": "missed, with an error in a change of 4.1% among films, against a bar of 3.5% and 19% for predicting no change", "least_change_taken_as_resolved": "7%"}, "dielectric constant κ": {"bar": "missed, with an error in a change of 37% (45% among films), against a bar of 15% and 90% for predicting no change", "least_change_taken_as_resolved": "57%"}, "Tauc gap": {"bar": "missed, with an error in a change of 23%, against a bar of 9% and 39% for predicting no change", "least_change_taken_as_resolved": "26%"}, "mean bond length": {"bar": "missed, with an error in a change of 2.7% among films, against a bar of 2% and 22% for predicting no change", "least_change_taken_as_resolved": "4%"}, "mean coordination number": {"bar": "missed, with an error in a change of 13% (15% among films), against a bar of 10% and 69% for predicting no change", "least_change_taken_as_resolved": "17%"}}}, "atoms_in_the_cell": {"B": 14, "O": 67, "Si": 23}, "density_g_per_cm3": 2.078, "youngs_modulus_gpa": 41.025, "mean_coordination": 3.622, "mean_bond_length_angstrom": 1.541, "formation_energy_ev_per_atom": -2.813, "bulk_modulus_gpa": 25.56, "shear_modulus_gpa": 16.643, "failures": [], "structure_from_the_learned_potential": {"cubic_cell_side_angstrom": 11.427, "positions_angstrom": {"B": [[8.609, 8.237, 6.047], [1.944, 5.612, 2.813], [5.25, 4.764, 5.549], [9.39, 2.687, 0.388], [11.087, 4.976, 2.341], [6.574, 5.868, 2.167], [9.117, 4.966, 10.512], [8.606, 5.081, 6.671], [11.097, 7.723, 6.124], [5.893, 1.412, 3.593], [2.351, 11.403, 7.9], [10.537, 2.804, 3.274], [9.823, 3.288, 7.954], [0.446, 9.808, 7.381]], "O": [[2.558, 6.412, 3.735], [5.695, 2.381, 0.685], [7.229, 7.657, 9.072], [1.688, 1.174, 7.903], [3.28, 1.773, 11.219], [1.151, 0.284, 11.272], [8.451, 5.227, 5.332], [6.528, 2.537, 3.142], [5.818, 5.87, 5.022], [3.22, 4.594, 8.222], [5.559, 6.732, 1.876], [10.078, 10.779, 11.083], [8.572, 1.072, 6.094], [7.834, 9.378, 10.956], [5.494, 5.747, 8.918], [1.634, 3.414, 6.556], [9.542, 3.782, 11.02], [10.042, 5.972, 10.392], [1.06, 6.83, 11.189], [0.189, 1.95, 3.146], [3.385, 5.708, 10.56], [7.837, 5.159, 10.058], [11.08, 2.868, 8.316], [0.3, 8.493, 7.051], [5.627, 0.393, 2.713], [5.731, 9.87, 9.264], [10.237, 8.23, 0.157], [9.758, 7.497, 6.124], [10.781, 10.645, 7.409], [10.42, 1.78, 0.418], [3.332, 7.733, 0.817], [3.883, 4.71, 5.698], [11.279, 11.107, 1.952], [5.386, 0.929, 9.939], [2.475, 8.748, 5.363], [0.387, 7.101, 5.141], [1.424, 11.209, 4.19], [8.408, 11.36, 8.416], [7.691, 5.677, 7.487], [1.514, 8.762, 3.212], [0.753, 5.046, 3.153], [3.501, 10.633, 10.572], [5.624, 7.965, 11.054], [3.21, 11.312, 1.613], [1.696, 10.228, 7.687], [10.317, 3.867, 2.437], [4.812, 3.524, 9.977], [8.475, 9.411, 6.719], [11.203, 1.661, 6.069], [6.047, 3.703, 5.931], [9.587, 2.563, 4.216], [9.642, 9.114, 9.133], [10.725, 6.002, 1.52], [8.257, 2.475, 1.123], [10.242, 0.018, 4.327], [3.845, 10.288, 3.857], [4.027, 2.387, 6.858], [3.707, 11.321, 8.113], [9.691, 4.397, 7.174], [7.519, 6.216, 3.093], [7.588, 7.771, 5.281], [5.135, 9.418, 1.748], [8.703, 2.559, 8.293], [5.521, 1.305, 4.905], [2.428, 5.399, 1.555], [6.657, 4.648, 1.551], [6.432, 1.501, 7.401]], "Si": [[4.219, 4.912, 9.444], [0.704, 2.265, 7.231], [9.319, 10.113, 7.907], [7.364, 6.267, 4.699], [7.076, 6.053, 8.926], [3.177, 3.777, 6.833], [6.822, 3.039, 1.616], [2.74, 0.274, 0.11], [9.879, 1.316, 5.226], [4.913, 7.972, 1.064], [5.516, 2.193, 6.263], [10.903, 6.755, 0.099], [2.329, 9.865, 4.145], [8.01, 1.27, 7.601], [4.606, 11.021, 9.427], [4.481, 10.717, 2.448], [1.729, 7.623, 4.412], [2.539, 6.423, 0.296], [0.116, 0.322, 3.394], [9.445, 9.349, 10.727], [4.802, 2.166, 10.808], [11.077, 0.306, 0.467], [6.606, 8.766, 10.077]]}}, "structure_relaxed_by_dft": {"cubic_cell_side_angstrom": 11.431, "positions_angstrom": {"B": [[8.62, 8.219, 6.058], [1.954, 5.611, 2.812], [5.251, 4.766, 5.549], [9.383, 2.684, 0.404], [11.091, 4.975, 2.338], [6.569, 5.881, 2.157], [9.121, 4.96, 10.507], [8.61, 5.074, 6.661], [11.104, 7.704, 6.142], [5.866, 1.431, 3.601], [2.355, 11.426, 7.899], [10.537, 2.796, 3.275], [9.823, 3.279, 7.967], [0.446, 9.83, 7.379]], "O": [[2.577, 6.402, 3.746], [5.713, 2.386, 0.674], [7.233, 7.667, 9.057], [1.69, 1.193, 7.919], [3.29, 1.774, 11.229], [1.149, 0.293, 11.283], [8.45, 5.213, 5.317], [6.492, 2.562, 3.148], [5.824, 5.862, 5.003], [3.216, 4.61, 8.226], [5.557, 6.752, 1.867], [10.092, 10.774, 11.081], [8.581, 1.071, 6.115], [7.838, 9.386, 10.943], [5.504, 5.745, 8.909], [1.625, 3.426, 6.558], [9.52, 3.766, 11.014], [10.064, 5.953, 10.395], [1.065, 6.838, 11.183], [0.189, 1.941, 3.15], [3.404, 5.721, 10.564], [7.847, 5.177, 10.045], [11.083, 2.872, 8.338], [0.291, 8.518, 7.04], [5.601, 0.412, 2.719], [5.731, 9.877, 9.257], [10.226, 8.22, 0.156], [9.766, 7.464, 6.137], [10.784, 10.67, 7.429], [10.408, 1.768, 0.434], [3.333, 7.755, 0.811], [3.881, 4.717, 5.7], [11.279, 11.105, 1.957], [5.39, 0.929, 9.944], [2.487, 8.736, 5.37], [0.408, 7.067, 5.174], [1.43, 11.192, 4.192], [8.394, 11.349, 8.427], [7.702, 5.692, 7.472], [1.498, 8.736, 3.226], [0.761, 5.043, 3.147], [3.495, 10.645, 10.562], [5.632, 7.969, 11.044], [3.2, 11.305, 1.612], [1.703, 10.249, 7.672], [10.325, 3.862, 2.436], [4.807, 3.527, 9.97], [8.502, 9.405, 6.715], [11.204, 1.676, 6.081], [6.045, 3.706, 5.953], [9.583, 2.546, 4.216], [9.655, 9.108, 9.132], [10.734, 6.001, 1.515], [8.266, 2.493, 1.17], [10.261, 0.009, 4.352], [3.844, 10.254, 3.838], [4.02, 2.401, 6.871], [3.714, 11.345, 8.111], [9.681, 4.377, 7.173], [7.52, 6.232, 3.081], [7.602, 7.758, 5.286], [5.152, 9.441, 1.719], [8.707, 2.545, 8.312], [5.503, 1.315, 4.916], [2.434, 5.419, 1.548], [6.648, 4.661, 1.543], [6.426, 1.499, 7.413]], "Si": [[4.225, 4.922, 9.441], [0.701, 2.278, 7.245], [9.323, 10.117, 7.913], [7.37, 6.263, 4.686], [7.084, 6.062, 8.907], [3.167, 3.791, 6.838], [6.818, 3.053, 1.625], [2.738, 0.277, 0.109], [9.883, 1.313, 5.239], [4.918, 7.987, 1.049], [5.51, 2.196, 6.278], [10.91, 6.753, 0.096], [2.33, 9.844, 4.146], [8.004, 1.264, 7.617], [4.608, 11.03, 9.423], [4.481, 10.721, 2.44], [1.737, 7.602, 4.433], [2.547, 6.439, 0.286], [0.121, 0.311, 3.401], [9.451, 9.347, 10.725], [4.809, 2.174, 10.809], [11.078, 0.303, 0.471], [6.608, 8.773, 10.063]]}}, "run_times": ["melt and quench on the learned potential PET-MAD-S 1.6 (with VASP's single points, to correct its pressure), 6 runs (101 to 104 atoms): 5,650 to 7,443 s each on 4 vCPUs (AMD EPYC).", "r²SCAN+rVV10 relaxation in VASP, 6 runs (101 to 104 atoms): 232 to 429 s each on 16 vCPUs (AMD EPYC, Intel Xeon).", "r²SCAN response to a field in VASP, 4 runs (101 to 104 atoms): 1,129 to 1,449 s each on 16 vCPUs (AMD EPYC).", "r²SCAN response to a field in VASP (again, by damped steps, as the Born charges had missed their sum rule), 4 runs (101 to 104 atoms): 959 to 2,070 s each on 16 vCPUs (AMD EPYC, Intel Xeon).", "r²SCAN+rVV10 force constants in VASP, 4 runs (101 to 104 atoms): 422 to 773 s each on 16 vCPUs (AMD EPYC, Intel Xeon).", "r²SCAN+rVV10 elastic constants in VASP, 6 runs (101 to 104 atoms): 752 to 1,193 s each on 16 vCPUs (AMD EPYC).", "HSE06 levels in VASP, 4 runs (101 to 104 atoms): 120 to 221 s each on 16 vCPUs (AMD EPYC, Intel Xeon).", "r²SCAN optical spectrum in VASP, 4 runs (101 to 104 atoms): 351 to 750 s each on 16 vCPUs (AMD EPYC, Intel Xeon)."]}